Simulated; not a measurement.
{"title": "Co-reactant's ligand exchange, on hydroxylated α-Al₂O₃(0001), with 15.3 bridging OH per nm²: first Hf(NEtMe)₄ binds at O–H and loses NEtMe as HNEtMe; and in this step H₂O replaces the grafted group's NEtMe with OH, releasing HNEtMe", "sort": "co-reactant's ligand exchange", "process": "Steps of this sort occur in a co-reactant's half-cycle of atomic layer deposition. These molecules and this surface are one of many combinations that were calculated for comparison, and need not be a working process.", "equation": "O–Hf(NEtMe)₃* + H₂O → O–Hf(NEtMe)₂(OH)* + HNEtMe", "notation": "A star marks what is bound to the surface. The atoms before a grafted atom count the surface's hydrogens that its ligands have taken, and it may be bonded to more. NEtMe is ethylmethylamido.", "surface": "hydroxylated α-Al₂O₃(0001), with 15.3 bridging OH per nm², carrying the product of O–H* + Hf(NEtMe)₄ → O–Hf(NEtMe)₃* + HNEtMe. Its Hf atom is bonded to one O and two OH of the face's own", "molecules": ["Hf(NEtMe)₄, tetrakis(ethylmethylamido)hafnium (TEMAH)", "H₂O, water", "HNEtMe, ethylmethylamine"], "series": [{"series": "on several surfaces: first Hf(NEtMe)₄ binds at X–H and loses NEtMe as HNEtMe; and in this step H₂O replaces the grafted group's NEtMe with OH, releasing HNEtMe", "what_changes": "the surface", "here": "hydroxylated α-Al₂O₃(0001), with 15.3 bridging OH per nm²"}, {"series": "on hydroxylated α-Al₂O₃(0001), with 15.3 bridging OH per nm²: first M(NEtMe)₄ binds at O–H and loses NEtMe as HNEtMe; and in this step H₂O replaces the grafted group's NEtMe with OH, releasing HNEtMe", "what_changes": "the central atom M", "here": "Hf"}, {"series": "on hydroxylated α-Al₂O₃(0001), with 15.3 bridging OH per nm²: first HfL₄ binds at O–H and loses L as HL; and in this step H₂O replaces the grafted group's L with OH, releasing HL", "what_changes": "the ligand L", "here": "NEtMe"}], "method": {"slab": "The slab was cut from the bulk crystal, with 4 Al–O₃–Al layers, of which the lowest is held. Each outer Al was replaced by three H. Its back is bare and relaxed. The cell has r²SCAN+rVV10's own lattice constants. For this record DFT relaxed all but the 35 held atoms of the slab's 190 (Al₄₉HfC₉H₄₄N₃O₈₄), in a periodic cell of 12.58 by 12.58 Å at 120° (1.37 nm²) that is 25 Å high.", "dft": "Plane-wave PAW DFT in our DFT code, with a cutoff of 540 eV (around which the plane waves fade out), the Γ point alone, Gaussian smearing of 0.01 eV and a dipole correction. Each gas is one molecule in a box, at the same cutoff. Structures were converged on r²SCAN+rVV10's own forces, to 0.03 eV/Å unless a doubt says otherwise, by our optimiser, in which a learned potential only chooses the next point. Each energy is then a single point with a search for lower electronic states, magnetic ones included. The values in HSE06-D3(BJ), rev-vdW-DF2, RPBE and ωB97M-V are such single points on r²SCAN+rVV10's structures, and not those methods' own minima or saddles. RPBE has no dispersion term, so can put a state that dispersion binds, as it does a large adsorbed molecule, far too high.", "search": "Paths were searched with the potential PET-MAD (PET-MAD-S 1.6, learned from r²SCAN without spin), with D3(BJ) added. From 12 choices of reacting atoms it relaxed 205 poses with the bonds half made, tried to climb from 32 of them to saddles, and drove the bonds from 20 other starts, and found 27 paths, repeats included. The choices were of these sorts: at the grafted Hf, with the molecule's hydrogen going straight to the NEtMe; at the grafted Hf, with the molecule's proton passed on by an OH bonded to two Al; at the grafted Hf, with the molecule's proton passed on by an OH bonded to two Al and one Hf. A second learned potential made 160 further searches for saddles and relaxed 200 poses of the adsorbed gas. The path that is given began as the second potential's proposal. 8 of the lowest paths were then tried in DFT. The record gives one that runs downhill from the gas if there is one, and otherwise the lowest, preferring those without side reactions. Each saddle has a negative curvature in DFT, and was followed down on both sides. A lower path, or another reaction altogether, may exist. Any barrier between the gas and the path's start wasn't searched for in DFT.", "zero_point_terms": "They are harmonic, from the vibrations of 15 atoms at and around the reacting bonds, with all the others held. Each is for r²SCAN+rVV10's own states, and needn't suit a method whose value is between others. None is given for a value whose free molecule isn't wholly among those atoms.", "warnings": "The optimiser's points go through the program's interface for dynamics, which can warn of a trajectory's energy whenever the search jumps to an unrelated structure. A real change of electronic state at a given structure shows against its single point, and is then listed as a doubt."}, "known_errors": ["This sort of step missed our check against measurements. Against 4 measured apparent activation energies, of silanes with silica's OH and of water with Al–CH₃, with zero-point terms added, r²SCAN+rVV10 was off by 0.27 eV on average (31% of their mean size), and too low in 2. On the same structures the error was 0.26 eV (30%) in HSE06-D3(BJ), 0.28 eV (33%) in rev-vdW-DF2, 0.48 eV (56%) in RPBE. Of 5 differences over 0.3 eV between those cases, r²SCAN+rVV10 had the right sign in 3, and was off by 0.45 eV (55%) on average. One reference was measured in supercritical CO₂, and one is our slope through two measured rates. No barrier of a metal precursor, or on a nitride, was checked. As a rough test of energies, one molecule's ligand exchanges in r²SCAN+rVV10 released this share of a whole cycle's measured heat, which includes the film's condensation: 72% for Al₂O₃.", "In 97 random steps of this kind, searched with one potential, a second search with twice the tries found a path more than 0.1 eV lower, or one with no barrier, in 16, where barriers averaged 0.9 eV. Three slower ones hadn't ended, and neither search can find a mechanism that wasn't among its routes.", "On our structures, mostly of non-metals, VASP's single points repeated 133 of r²SCAN+rVV10's barriers to 0.008 eV on average (1% of their mean size), and 159 reaction energies to 0.012 eV (1%). A finer k-mesh moved such values by under 0.01 eV on average (under 1%), and by 0.17 eV at most.", "Energies are electronic ones, extrapolated to no smearing, with no zero-point, thermal or entropy terms and no spin–orbit coupling. They hold for this slab and coverage, and the slab's size wasn't varied for this case."], "reacting_bonds": {"site_and_mechanism": "at the grafted Hf, with the molecule's proton passed on by an OH bonded to two Al and one Hf", "bonds_to_form": ["Hf154–O191", "H192–O128", "H150–N157"], "bonds_to_break": ["O191–H192", "O128–H150"], "bonds_free_to_break_or_stay": ["Hf154–N157"]}, "outcome": "Two saddles were found on the path.", "values": [{"quantity": "barrier", "definition": "The energy of saddle 1 less that of the adsorbed complex. It's the path's largest rise from a minimum to a later saddle. The path itself starts 0.29 eV above the latter, and no barrier between those two was calculated.", "eV": {"r²SCAN+rVV10": 0.86, "HSE06-D3(BJ)": 0.89, "rev-vdW-DF2": 0.85, "RPBE": 0.96, "ωB97M-V": 0.99}, "agreement": "The slab's 4 methods with dispersion span 0.14 eV, or 16% of r²SCAN+rVV10's value.", "zero_point_term_to_add_eV": {"r²SCAN+rVV10": -0.13}}, {"quantity": "saddle's energy from the gas", "definition": "The energy of saddle 1 less that of the reactants apart. It's negative where the saddle lies below the gas's level.", "eV": {"r²SCAN+rVV10": 0.2, "HSE06-D3(BJ)": 0.28, "rev-vdW-DF2": 0.22, "RPBE": 0.74, "ωB97M-V": 0.38}, "agreement": "The slab's 4 methods with dispersion agree on the sign, and span 0.18 eV, or 90% of r²SCAN+rVV10's value. RPBE, without dispersion, has the same sign as r²SCAN+rVV10.", "zero_point_term_to_add_eV": {"r²SCAN+rVV10": -0.04}}, {"quantity": "reverse barrier", "definition": "The energy of saddle 1 less that of the path's end. It's the largest such rise on the way back from the path's end.", "eV": {"r²SCAN+rVV10": 1.49, "HSE06-D3(BJ)": 1.52, "rev-vdW-DF2": 1.41, "RPBE": 1.75, "ωB97M-V": 1.66}, "agreement": "The slab's 4 methods with dispersion span 0.25 eV, or 17% of r²SCAN+rVV10's value.", "zero_point_term_to_add_eV": {"r²SCAN+rVV10": -0.16}}, {"quantity": "adsorption energy", "definition": "The energy of the adsorbed complex less that of the reactants apart. It's negative where the gas binds, before it reacts. Only places near the reacting sites were searched.", "eV": {"r²SCAN+rVV10": -0.66, "HSE06-D3(BJ)": -0.62, "rev-vdW-DF2": -0.63, "RPBE": -0.22, "ωB97M-V": -0.61}, "agreement": "The slab's 4 methods with dispersion agree on the sign, and span 0.05 eV, or 8% of r²SCAN+rVV10's value. RPBE, without dispersion, has the same sign as r²SCAN+rVV10.", "zero_point_term_to_add_eV": {"r²SCAN+rVV10": 0.09}}, {"quantity": "reaction energy", "definition": "The energy of the products apart less that of the reactants apart. It's negative where the step releases energy. The surface after was relaxed from this path's end, and may not be in its lowest form.", "eV": {"r²SCAN+rVV10": -0.72, "HSE06-D3(BJ)": -0.66, "rev-vdW-DF2": -0.72, "RPBE": -1.46, "ωB97M-V": -0.65}, "agreement": "The slab's 4 methods with dispersion agree on the sign, and span 0.07 eV, or 10% of r²SCAN+rVV10's value. RPBE, without dispersion, has the same sign as r²SCAN+rVV10."}, {"quantity": "reaction energy to the lowest product found", "definition": "The same equation's energy, to the lowest product of a separate search over sites and conformers, which a learned potential proposed and DFT relaxed. No path to that product was calculated. This case's series take this value. Its route or site, before it relaxed: at the grafted Hf, with the molecule's proton passed on by an OH bonded to two Al. In it O113 is bonded to H192, Al109 and Al99; Hf154 is bonded to O191, N169, O114, N157, O121 and O128; O191 is bonded to H193 and Hf154; H192 is bonded to O113.", "eV": {"r²SCAN+rVV10": -0.81, "HSE06-D3(BJ)": -0.76, "rev-vdW-DF2": -0.8, "RPBE": -1.44, "ωB97M-V": -0.74}, "agreement": "The slab's 4 methods with dispersion agree on the sign, and span 0.07 eV, or 9% of r²SCAN+rVV10's value. RPBE, without dispersion, has the same sign as r²SCAN+rVV10."}, {"quantity": "reaction energy before anything leaves", "definition": "The energy of the path's end less that of the reactants apart.", "eV": {"r²SCAN+rVV10": -1.3, "HSE06-D3(BJ)": -1.24, "rev-vdW-DF2": -1.19, "RPBE": -1.01, "ωB97M-V": -1.28}, "agreement": "The slab's 4 methods with dispersion agree on the sign, and span 0.11 eV, or 8% of r²SCAN+rVV10's value. RPBE, without dispersion, has the same sign as r²SCAN+rVV10.", "zero_point_term_to_add_eV": {"r²SCAN+rVV10": 0.12}}, {"quantity": "desorption energy of what leaves", "definition": "The energy of the products apart less that of the path's end. It includes the surface's relaxation afterwards, and no barrier to it was searched for.", "eV": {"r²SCAN+rVV10": 0.57, "HSE06-D3(BJ)": 0.58, "rev-vdW-DF2": 0.47, "RPBE": -0.46, "ωB97M-V": 0.63}, "agreement": "The slab's 4 methods with dispersion agree on the sign, and span 0.16 eV, or 28% of r²SCAN+rVV10's value. RPBE, without dispersion, has the opposite sign to r²SCAN+rVV10."}], "rate_constants": {"about": "log₁₀ of rates in s⁻¹ over one saddle at one site, by harmonic transition-state theory. Each takes its method's energies, and r²SCAN+rVV10's quantum vibrations of the atoms that the zero-point terms cover, with those under 50 cm⁻¹ raised to that. The spread is that of the methods with dispersion. It isn't the whole error, since tunnelling, other paths, anharmonic motion and the other atoms' entropy are left out. None is given where a barrier is too low for the theory, or from a molecule that the method binds by under 3kT. They haven't been checked against measurements, and aren't rates of growth or etching.", "tables": [{"of": "From the gas over saddle 1. It's for a free site and an ideal gas at 1 Torr, and holds while adsorbed molecules mostly desorb again. None is given where they would mostly fill the site.", "rates": [{"celsius": 100, "log10_per_second": {"r²SCAN+rVV10": 0.6, "HSE06-D3(BJ)": -0.6, "rev-vdW-DF2": 0.2, "RPBE": -6.8, "ωB97M-V": -1.9}, "spread_in_decades": 2.5}, {"celsius": 200, "log10_per_second": {"r²SCAN+rVV10": 1.0, "HSE06-D3(BJ)": 0.1, "rev-vdW-DF2": 0.7, "RPBE": -4.8, "ωB97M-V": -1.0}, "spread_in_decades": 2.0}, {"celsius": 300, "log10_per_second": {"r²SCAN+rVV10": 1.3, "HSE06-D3(BJ)": 0.6, "rev-vdW-DF2": 1.1, "RPBE": -3.5, "ωB97M-V": -0.3}, "spread_in_decades": 1.6}, {"celsius": 400, "log10_per_second": {"r²SCAN+rVV10": 1.6, "HSE06-D3(BJ)": 0.9, "rev-vdW-DF2": 1.4, "RPBE": -2.5, "ωB97M-V": 0.2}, "spread_in_decades": 1.4}]}, {"of": "From the adsorbed complex over saddle 1. The molecule can desorb instead, so this doesn't rank gases by how readily they react.", "rates": [{"celsius": 100, "log10_per_second": {"r²SCAN+rVV10": 2.7, "HSE06-D3(BJ)": 2.3, "rev-vdW-DF2": 2.8, "RPBE": 1.3, "ωB97M-V": 1.0}, "spread_in_decades": 1.8}, {"celsius": 200, "log10_per_second": {"r²SCAN+rVV10": 4.9, "HSE06-D3(BJ)": 4.5, "rev-vdW-DF2": 4.9, "RPBE": 3.8, "ωB97M-V": 3.5}, "spread_in_decades": 1.4}, {"celsius": 300, "log10_per_second": {"r²SCAN+rVV10": 6.3, "HSE06-D3(BJ)": 6.0, "rev-vdW-DF2": 6.3, "RPBE": null, "ωB97M-V": 5.2}, "spread_in_decades": 1.1}, {"celsius": 400, "log10_per_second": {"r²SCAN+rVV10": 7.3, "HSE06-D3(BJ)": 7.0, "rev-vdW-DF2": 7.3, "RPBE": null, "ωB97M-V": 6.3}, "spread_in_decades": 1.0}]}, {"of": "Backwards from the path's end over saddle 1. The molecule can desorb instead, so this doesn't rank gases by how readily they react.", "rates": [{"celsius": 100, "log10_per_second": {"r²SCAN+rVV10": -5.1, "HSE06-D3(BJ)": -5.4, "rev-vdW-DF2": -4.0, "RPBE": null, "ωB97M-V": -7.3}, "spread_in_decades": 3.3}, {"celsius": 200, "log10_per_second": {"r²SCAN+rVV10": -1.1, "HSE06-D3(BJ)": -1.4, "rev-vdW-DF2": -0.3, "RPBE": null, "ωB97M-V": -2.9}, "spread_in_decades": 2.6}, {"celsius": 300, "log10_per_second": {"r²SCAN+rVV10": 1.4, "HSE06-D3(BJ)": 1.2, "rev-vdW-DF2": 2.1, "RPBE": null, "ωB97M-V": 0.0}, "spread_in_decades": 2.1}, {"celsius": 400, "log10_per_second": {"r²SCAN+rVV10": 3.2, "HSE06-D3(BJ)": 3.0, "rev-vdW-DF2": 3.8, "RPBE": null, "ωB97M-V": 2.0}, "spread_in_decades": 1.8}]}]}, "notes": ["Where two minima follow each other on the path, the saddle between them wasn't located. They can differ in conformation or in bonding."], "states": {"about": "All of these are r²SCAN+rVV10's, unless a key names another method. An atom's number is its place in the cell, and a bonded neighbour is any atom within about 1.3 times the sum of the covalent radii, which at a saddle can be a mere contact. Energies count from the surface before the step, with any arriving gas far away. An imaginary wavenumber is from DFT's curvature along a direction that the optimiser's model gave, so its size is a lower limit. Stiff vibrations are the harmonic ones above 1300 cm⁻¹, of the atoms around the reacting bonds alone. A slab's gap and edges are those of the whole thin slab at its k-points, surface states and underside included, so they aren't the material's own. Where a molecule has no bound empty level, its LUMO is a state of its box. The dipole is the whole cell's, and is positive where its positive end is on top.", "in_order": [{"state": "the surface before the step", "is": "a minimum", "lengths_Å": {"H150–N157": 2.94, "O128–H150": 0.98, "Hf154–N157": 2.09}, "stiff_vibrations_per_cm": [3478], "bonded_neighbours_Å": {"O128": "H150 0.98, Al109 1.84, Al100 2.06, Hf154 2.36", "H150": "O128 0.98", "Hf154": "N169 2.06, N157 2.09, N181 2.11, O114 2.08, O121 2.36, O128 2.36", "N157": "C158 1.45, C156 1.46, Hf154 2.09"}, "bader_charges_e": {"O128": -1.49, "H150": 0.63, "Hf154": 2.57, "N157": -1.25}, "gap_eV": {"r²SCAN+rVV10": 3.58, "HSE06-D3(BJ)": 4.19}, "band_edges_from_the_vacuum_eV": {"r²SCAN+rVV10": {"highest_filled": -4.53, "lowest_empty": -0.95}, "HSE06-D3(BJ)": {"highest_filled": -5.14, "lowest_empty": -0.95}}, "dipole_e_Å": 0.36}, {"state": "the arriving gas", "is": "a molecule of H₂O", "lengths_Å": {"O191–H192": 0.96}, "stiff_vibrations_per_cm": [1642, 3811, 3913], "bonded_neighbours_Å": {"O191": "H192 0.96, H193 0.96", "H192": "O191 0.96"}, "bader_charges_e": {"O191": -1.13, "H192": 0.57}, "homo_lumo_gap_eV": {"r²SCAN+rVV10": 7.22, "HSE06-D3(BJ)": 7.97}}, {"state": "the adsorbed complex", "is": "a minimum off the path, the lowest that was found with the gas whole, which may lie at another site", "energy_eV": -0.66, "lengths_Å": {"O191–H192": 0.96, "H193–O127": 1.67, "O191–H146": 1.93}, "stiff_vibrations_per_cm": [1615, 3212, 3481, 3874], "bonded_neighbours_Å": {"O127": "H149 0.98, Al108 1.84, Al99 1.94", "H146": "O120 0.96", "O191": "H192 0.96, H193 0.99", "H192": "O191 0.96", "H193": "O191 0.99"}, "bader_charges_e": {"O127": -1.49, "H146": 0.61, "O191": -1.23, "H192": 0.58, "H193": 0.63, "sum over the atoms from the gas": -0.02}, "gap_eV": {"r²SCAN+rVV10": 3.49, "HSE06-D3(BJ)": 4.09}, "dipole_e_Å": 0.39}, {"state": "the path's start", "is": "a minimum", "energy_eV": -0.38, "lengths_Å": {"Hf154–O191": 4.16, "H192–O128": 4.16, "H150–N157": 2.68, "O191–H192": 0.96, "O128–H150": 0.98, "Hf154–N157": 2.11}}, {"state": "saddle 1", "is": "a saddle", "energy_eV": 0.2, "lengths_Å": {"Hf154–O191": 4.2, "H192–O128": 4.55, "H150–N157": 1.33, "O191–H192": 0.96, "O128–H150": 1.21, "Hf154–N157": 2.21}, "angles_deg": {"H192–O191–Hf154": 112, "N157–Hf154–O191": 78, "O191–H192–O128": 60, "H150–O128–H192": 80, "O128–H150–N157": 147, "Hf154–N157–H150": 74}, "imaginary_wavenumber_per_cm": 1119, "stiff_vibrations_per_cm": [1520, 1613, 1644, 3129, 3869], "bonded_neighbours_Å": {"O128": "H150 1.21, Al109 1.80, Al100 1.98, Hf154 2.33", "H150": "O128 1.21, N157 1.33, Hf154 2.23", "Hf154": "O114 2.04, O121 2.19, O128 2.33, N169 2.07, N181 2.17, N157 2.21, H150 2.23", "N157": "H150 1.33, C158 1.46, C156 1.47, Hf154 2.21", "O191": "H192 0.96, H193 0.99", "H192": "O191 0.96"}, "bader_charges_e": {"O128": -1.54, "H150": 0.56, "Hf154": 2.59, "N157": -1.24, "O191": -1.2, "H192": 0.57}, "gap_eV": {"r²SCAN+rVV10": 3.82, "HSE06-D3(BJ)": 4.33}, "dipole_e_Å": 0.73}, {"state": "intermediate 1", "is": "a minimum", "energy_eV": -0.51, "lengths_Å": {"Hf154–O191": 4.18, "H192–O128": 4.51, "H150–N157": 1.02, "O191–H192": 0.96, "O128–H150": 2.28, "Hf154–N157": 2.39}}, {"state": "intermediate 2", "is": "a minimum", "energy_eV": -0.4, "lengths_Å": {"Hf154–O191": 3.7, "H192–O128": 1.72, "H150–N157": 1.02, "O191–H192": 1.0, "O128–H150": 2.76, "Hf154–N157": 2.36}}, {"state": "saddle 2", "is": "a saddle", "energy_eV": -0.09, "lengths_Å": {"Hf154–O191": 2.4, "H192–O128": 1.24, "H150–N157": 1.02, "O191–H192": 1.16, "O128–H150": 3.47, "Hf154–N157": 2.42}, "angles_deg": {"H192–O191–Hf154": 70, "N157–Hf154–O191": 65, "O191–H192–O128": 156, "H150–O128–H192": 40, "O128–H150–N157": 101, "Hf154–N157–H150": 97}, "imaginary_wavenumber_per_cm": 301, "stiff_vibrations_per_cm": [1412, 1458, 1653, 3447, 3820], "bonded_neighbours_Å": {"O128": "H192 1.24, Al109 1.79, Al100 1.93, Hf154 2.28", "H150": "N157 1.02", "Hf154": "O114 2.05, O128 2.28, O121 2.36, O191 2.40, N169 2.08, N181 2.16, N157 2.42, H192 2.28", "N157": "H150 1.02, C158 1.47, C156 1.48, Hf154 2.42", "O191": "H193 0.96, H192 1.16, Hf154 2.40", "H192": "O191 1.16, O128 1.24, Hf154 2.28"}, "bader_charges_e": {"O128": -1.57, "H150": 0.41, "Hf154": 2.62, "N157": -1.1, "O191": -1.25, "H192": 0.63}, "gap_eV": {"r²SCAN+rVV10": 3.62, "HSE06-D3(BJ)": 4.17}, "dipole_e_Å": 0.74}, {"state": "the path's end", "is": "a minimum", "energy_eV": -1.3, "lengths_Å": {"Hf154–O191": 2.01, "H192–O128": 0.98, "H150–N157": 1.02, "O191–H192": 2.71, "O128–H150": 6.17, "Hf154–N157": 5.43}, "stiff_vibrations_per_cm": [1490, 3471, 3476, 3882], "bonded_neighbours_Å": {"O128": "H192 0.98, Al109 1.83, Al100 2.03, Hf154 2.35", "H150": "N157 1.02", "Hf154": "O191 2.01, O114 2.06, O121 2.31, O128 2.35, N169 2.06, N181 2.11", "N157": "H150 1.02, C158 1.46, C156 1.46", "O191": "H193 0.96, Hf154 2.01", "H192": "O128 0.98"}, "bader_charges_e": {"O128": -1.5, "H150": 0.37, "Hf154": 2.63, "N157": -1.06, "O191": -1.27, "H192": 0.64}, "gap_eV": {"r²SCAN+rVV10": 3.7, "HSE06-D3(BJ)": 4.27}, "dipole_e_Å": 0.48}, {"state": "the surface after the step", "is": "a minimum", "lengths_Å": {"Hf154–O191": 2.01, "H192–O128": 0.98, "O191–H192": 2.65}, "stiff_vibrations_per_cm": [3474, 3871], "bonded_neighbours_Å": {"O128": "H192 0.98, Al109 1.83, Al100 2.04, Hf154 2.33", "Hf154": "O191 2.01, O114 2.06, O121 2.32, O128 2.33, N169 2.05, N181 2.11", "O191": "H193 0.96, Hf154 2.01", "H192": "O128 0.98"}, "bader_charges_e": {"O128": -1.5, "Hf154": 2.63, "O191": -1.26, "H192": 0.64}, "gap_eV": {"r²SCAN+rVV10": 3.66, "HSE06-D3(BJ)": 4.22}, "band_edges_from_the_vacuum_eV": {"r²SCAN+rVV10": {"highest_filled": -4.52, "lowest_empty": -0.86}, "HSE06-D3(BJ)": {"highest_filled": -5.12, "lowest_empty": -0.9}}, "dipole_e_Å": 0.46}, {"state": "the leaving gas", "is": "a molecule of C₃H₉N", "lengths_Å": {"H150–N157": 1.01}, "stiff_vibrations_per_cm": [1473, 3494], "bonded_neighbours_Å": {"H150": "N157 1.01", "N157": "H150 1.01, C158 1.45, C156 1.45"}, "bader_charges_e": {"H150": 0.33, "N157": -1.03}, "homo_lumo_gap_eV": {"r²SCAN+rVV10": 5.15, "HSE06-D3(BJ)": 5.6}}]}, "structures": {"about": "Positions in Å of the reacting groups and the atoms that hold them, with the vacuum along +z. The slab is periodic in its plane, so two bonded atoms may be printed a cell apart. The minima and saddles are r²SCAN+rVV10's.", "the path's start": "Al100 1.81 5.26 11.33; Al109 3.57 3.12 11.71; O114 1.60 6.63 12.62; O121 0.69 4.33 12.74; O128 3.19 4.64 12.68; H150 3.98 5.22 12.66; Hf154 1.74 5.62 14.38; C155 5.36 7.74 15.97; C156 3.91 7.24 16.02; N157 3.64 6.08 15.17; C158 4.55 4.99 15.48; H159 5.72 7.83 14.94; H160 6.05 7.07 16.49; H161 5.44 8.72 16.45; H162 3.66 7.02 17.07; H163 3.26 8.06 15.71; H164 5.59 5.22 15.22; H165 4.26 4.10 14.92; H166 4.54 4.74 16.55; N169 0.55 6.95 15.42; N181 1.25 3.95 15.66; O191 2.77 1.66 15.15; H192 3.65 1.65 15.53; H193 2.38 2.57 15.32", "saddle 1": "Al100 1.83 5.25 11.34; Al109 3.57 3.15 11.75; O114 1.59 6.60 12.64; O121 0.60 4.27 12.74; O128 3.10 4.60 12.72; H150 3.71 5.10 13.63; Hf154 1.61 5.43 14.30; C155 5.70 6.84 15.59; C156 4.19 6.64 15.56; N157 3.72 5.40 14.93; C158 4.33 4.22 15.52; H159 6.11 6.89 14.58; H160 6.21 6.05 16.16; H161 5.93 7.79 16.09; H162 3.80 6.68 16.59; H163 3.75 7.48 15.01; H164 5.40 4.14 15.30; H165 3.84 3.32 15.13; H166 4.23 4.21 16.62; N169 0.74 6.91 15.47; N181 0.91 3.84 15.61; O191 2.19 1.35 15.15; H192 2.93 1.22 15.76; H193 1.85 2.27 15.31", "saddle 2": "Al100 1.83 5.24 11.38; Al109 3.57 3.14 11.70; O114 1.63 6.61 12.71; O121 0.66 4.32 12.75; O128 3.15 4.61 12.63; H150 4.22 6.75 15.15; Hf154 1.94 5.45 14.37; C155 4.61 9.16 15.89; C156 3.29 8.51 15.49; N157 3.34 7.03 15.56; C158 3.33 6.57 16.96; H159 5.44 8.70 15.34; H160 4.83 9.06 16.96; H161 4.60 10.22 15.66; H162 2.49 8.85 16.14; H163 3.04 8.79 14.47; H164 4.11 7.05 17.56; H165 3.48 5.49 16.99; H166 2.35 6.79 17.39; N169 0.42 6.29 15.51; N181 1.66 3.60 15.46; O191 4.22 4.74 14.71; H192 3.93 4.63 13.60; H193 4.16 3.85 15.07", "the path's end": "Al100 1.80 5.26 11.31; Al109 3.59 3.13 11.69; O114 1.59 6.60 12.61; O121 0.69 4.30 12.69; O128 3.23 4.67 12.63; H150 2.64 10.50 14.55; Hf154 1.81 5.48 14.32; C155 3.89 12.58 15.89; C156 2.42 12.21 15.67; N157 2.15 10.80 15.39; C158 2.55 9.92 16.49; H159 4.53 12.20 15.09; H160 4.28 12.17 16.83; H161 4.01 13.67 15.94; H162 1.84 12.49 16.55; H163 2.01 12.80 14.84; H164 3.61 10.01 16.77; H165 2.36 8.89 16.20; H166 1.94 10.15 17.37; N169 0.33 6.25 15.52; N181 2.06 3.61 15.25; O191 3.46 6.41 15.00; H192 4.00 5.28 12.59; H193 3.55 6.74 15.89"}, "run_times": ["search for the lowest product with the learned potential PET-MAD and D3(BJ), 2 runs (193 to 203 atoms): 641 to 917 s each on 16 vCPUs (Intel Xeon).", "first guesses at the step's saddles with the learned potential PET-MAD and D3(BJ), 2 runs (193 to 203 atoms): 1,063 to 1,671 s each on 16 vCPUs (AMD EPYC).", "relaxations with a learned potential, and not DFT, 3 runs (180 to 193 atoms): 40 to 69 s each on one shared H100.", "checks of the proposed structures with the learned potential PET-MAD and D3(BJ), 3 runs (193 to 203 atoms): 76 to 804 s each on 8 vCPUs (AMD EPYC).", "r²SCAN+rVV10 relaxation in our DFT code, with the learned potential PET-MAD choosing the steps, 17 runs (154 to 193 atoms): 34 to 160 s each on 16 vCPUs (AMD EPYC, Intel Xeon).", "r²SCAN+rVV10 single point in our DFT code, with a search for lower electronic states, 23 runs (154 to 193 atoms): 48 to 210 s each on 16 vCPUs (AMD EPYC, Intel Xeon).", "r²SCAN+rVV10 relaxation of a molecule in our DFT code, with the learned potential PET-MAD choosing the steps (49 atoms): 60 s on 16 vCPUs (AMD EPYC).", "r²SCAN+rVV10 single point of a molecule in our DFT code, with a search for lower electronic states (49 atoms): 68 s on 16 vCPUs (AMD EPYC).", "search for the step's paths with the learned potential PET-MAD and D3(BJ) (193 atoms): 10,810 s on 16 vCPUs (AMD EPYC).", "searches for saddles and their ends with a learned potential, and not DFT, 3 runs (193 atoms): 19 to 376 s each on one shared H100.", "turning groups about their bonds, with no energies: 4 s on 4 vCPUs (AMD EPYC).", "r²SCAN+rVV10 relaxation of a molecule in our DFT code, with the learned potential PET-MAD choosing the steps, 3 runs (3 to 13 atoms): 12 to 44 s each on 8 vCPUs (AMD EPYC).", "r²SCAN+rVV10 single point of a molecule in our DFT code, with a search for lower electronic states, 3 runs (3 to 13 atoms): 15 to 44 s each on 8 vCPUs (AMD EPYC).", "r²SCAN+rVV10 search for saddles and their ends in our DFT code, with the learned potential PET-MAD choosing the steps (193 atoms): 4,016 s on 16 vCPUs (Intel Xeon).", "rev-vdW-DF2 single point in our DFT code, with a search for lower electronic states, 2 runs (180 to 190 atoms): 61 to 66 s each on 16 vCPUs (AMD EPYC).", "RPBE single point in our DFT code, with a search for lower electronic states, 2 runs (180 to 190 atoms): 38 to 60 s each on 16 vCPUs (AMD EPYC).", "HSE06-D3(BJ) single point in our DFT code, with a search for lower electronic states, 2 runs (180 to 190 atoms): 15 to 20 s each on one H200.", "ωB97M-V single point in our DFT code, with a search for lower electronic states, 2 runs (180 to 190 atoms): 22 to 25 s each on one H200.", "rev-vdW-DF2 single point of a molecule in our DFT code, with a search for lower electronic states, 2 runs (3 to 13 atoms): 11 to 28 s each on 8 vCPUs (AMD EPYC).", "RPBE single point of a molecule in our DFT code, with a search for lower electronic states, 2 runs (3 to 13 atoms): 6 to 16 s each on 8 vCPUs (AMD EPYC).", "HSE06-D3(BJ) single point of a molecule in our DFT code, with a search for lower electronic states, 2 runs (3 to 13 atoms): 12 to 37 s each on 8 vCPUs (AMD EPYC).", "ωB97M-V single point of a molecule in our DFT code, with a search for lower electronic states, 2 runs (3 to 13 atoms): 34 to 92 s each on 8 vCPUs (AMD EPYC).", "rev-vdW-DF2 single points on 5 structures in our DFT code, with a search for lower electronic states (193 atoms): 283 s on 16 vCPUs (AMD EPYC).", "RPBE single points on 5 structures in our DFT code, with a search for lower electronic states (193 atoms): 231 s on 16 vCPUs (AMD EPYC).", "HSE06-D3(BJ) single points on 5 structures in our DFT code, with a search for lower electronic states (193 atoms): 64 s on one H200.", "ωB97M-V single points on 5 structures in our DFT code, with a search for lower electronic states (193 atoms): 119 s on one H200.", "r²SCAN+rVV10 force constants by finite differences in our DFT code, 6 runs (180 to 193 atoms): 663 to 1,013 s each on 16 vCPUs (AMD EPYC, Intel Xeon).", "r²SCAN+rVV10 force constants by finite differences in our DFT code, 2 runs (3 to 13 atoms): 35 to 123 s each on 8 vCPUs (AMD EPYC)."]}